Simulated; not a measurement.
{"formula": "Pa2O4S", "space_group": "R-3m", "property": "band gap", "method": {"name": "HSE06, without phonons or spin–orbit coupling, but for the values that name the coupling", "program": "dft", "known_error": "In our three tests on gaps that end in an empty f level, HSE06 without spin–orbit coupling lay 0 to 1.1 eV above the measured optical gap."}, "notes": ["HSE06's band edges were sought on its k-mesh, at points where the ground state's bands lie at or near their edges, and where its own levels pointed to a narrower gap. So a place that symmetry doesn't fix is usually taken from those bands, and is only rough.", "The change that spin–orbit coupling makes to the gap is from HSE06 made self-consistent with it.", "Coordinates of k are in the reciprocal axes of the conventional cell.", "The remaining notes are on the crystal's structure and ground state.", "Few compounds of Pa have been made, so a missing competing phase is likelier than usual."], "caution": "The crystal's structure or ground state is in some doubt; see the notes after the results.", "values": {"band_gap_eV": 2.37, "gap_type": "indirect", "valence_top_at": "zone-boundary point k = (0, 0, 1.5)", "conduction_bottom_at": "near k = (0.18, 0.18, 0)", "least_direct_gap_eV": 2.56, "least_direct_gap_at": "Γ", "band_gap_with_spin_orbit_eV": 2.08, "least_direct_gap_with_spin_orbit_eV": 2.22}, "structure": {"cell": {"a": 3.856, "c": 22.373}, "sites": [["Pa", "6c", 0, 0, 0.2369], ["O", "6c", 0, 0, 0.1385], ["O", "6c", 0, 0, 0.4234], ["S", "3a", 0, 0, 0]], "relaxed_in": "r²SCAN", "starting_structure": "a calculated one from the Alexandria database"}, "ground_state": {"method": "r²SCAN", "program": "dft", "energy_above_hull_meV_per_atom": 17, "band_gap_eV": 1.48, "band_gap_with_spin_orbit_eV": 1.2, "magnetic_order": "none"}, "notes_on_the_results": {"notes": ["The remaining notes are on the crystal's structure and ground state.", "The crystal lies 17 meV per atom above another structure of this formula, one from our own calculations in space group Cmmm."]}, "run_times": {"this_property": ["HSE06 single point with band energies, 2 runs (7 atoms, bands at 3 k-points): 13 s (49 k-points) and 44 s (196 k-points) on 16 vCPUs.", "HSE06+SOC single point with band energies (7 atoms, 49 k-points, bands at 3 k-points): 56 s on 16 vCPUs (AMD EPYC).", "Together these used 30 vCPU-minutes."]}}